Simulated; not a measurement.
{"formula": "Ba2HgS5", "space_group": "Pnma", "property": "the gap in a hybrid whose share of exact exchange follows the crystal's screening", "method": {"name": "a dielectric-dependent hybrid, starting from the crystal as relaxed in r²SCAN+rVV10", "program": "dft", "run_in": "DD-r²SCANH with spin–orbit coupling", "in_general": "DD-r²SCANH is r²SCAN with a share 1/ε∞ of exact exchange at every range. Elements beyond Ni bring spin–orbit coupling, except beside some lanthanides. Zero-point motion, narrowing wide gaps by up to 1 eV, is omitted. Allowing for both, over 39 solids (Riemelmoser et al., 2026, Nat. Commun. 17, 8323) its mean error was 0.1 eV for gaps under 4.5 eV and 0.4 above. HSE06 rivals it only below 2 eV. The DFT code gives the permittivity and the levels, and our own scripts find the band edges among them.", "caveats": ["This hybrid has no fitted number, but its authors chose r²SCAN as its base by agreement with measured band gaps, and this crystal may have been among those compared."]}, "values": {"band_gap_by_DD-r²SCANH_in_eV": 3.21, "excess_of_the_least_direct_gap_over_the_band_gap_by_DD-r²SCANH_in_eV": 0, "electronic_permittivity_by_r²SCAN": 4.99}, "structure": {"cell": {"a": 12.203, "b": 8.611, "c": 8.334}, "sites": [["Ba", "8d", 0.1878, 0.0067, 0.1431], ["Hg", "4c", 0.4915, 0.25, 0.9845], ["S", "4c", 0.1771, 0.25, 0.4448], ["S", "4c", 0.3056, 0.25, 0.9097], ["S", "4c", 0.4725, 0.25, 0.4296], ["S", "8d", 0.068, 0.5499, 0.8024]], "relaxed_in": "r²SCAN+rVV10", "starting_structure": "a measured one from the Crystallography Open Database"}, "notes_on_the_results": {"notes": ["The DFT code calculated the crystal as relaxed in r²SCAN+rVV10, with no atom moved, in the dielectric-dependent hybrid DD-r²SCANH, which here is r²SCAN with 20.1% exact exchange at every range.", "That share is the inverse of the electronic permittivity, which by perturbation theory in r²SCAN is 4.99, the mean of the principal values 4.71, 4.99 and 5.26.", "Band gap in DD-r²SCANH, with spin–orbit coupling: 3.21 eV, direct, at a point near k = (0, 0, 0.4). Without the coupling the band gap is 3.22 eV. The change that the coupling makes was found on a coarser k-mesh. Here k is in the reciprocal axes of the conventional cell."]}, "run_times": {"this_calculation": ["r²SCAN DFPT permittivity and Born charges with their ground state (32 atoms, 24 k-points, further k-points of its own for the field's response): 46 s on 16 vCPUs (AMD EPYC).", "r²SCAN-based global hybrid single point with band energies, 2 runs (32 atoms): 2.7 min (4 k-points, bands at 5 k-points) and 3.5 min (12 k-points, bands at 7 k-points) on 32 vCPUs.", "r²SCAN+SOC single point with band energies (32 atoms, 8 k-points, with a search for the band edges over many further k-points): 45 s on 16 vCPUs (AMD EPYC).", "r²SCAN-based global hybrid+SOC single point with band energies (32 atoms, 4 k-points, bands at 3 k-points): 36 min on 16 vCPUs (AMD EPYC).", "Together these used 13 vCPU-hours."]}}